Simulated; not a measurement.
{"formula": "Ba2Ca3Pd4", "space_group": "P2_1/c", "property": "plasma frequency and Fermi velocity", "method": {"name": "r²SCAN", "program": "The DFT code and BoltzTraP2 26.3.1", "known_error": "In our tests on 28 metals, its plasma frequencies missed the measured ones by 13% in the median and were mostly too high, most of all in the magnets Fe and FeSn, at 1.7 and 2.6 times the measured."}, "notes": ["BoltzTraP2 interpolated the bands from 2425 irreducible k-points. The sums over the Fermi surface are at 300 K, without spin–orbit coupling. The plasma frequency is Drude's, unscreened. All electrons are taken to have one mean free path λ, which isn't calculated. Correlations that make electrons heavier are left out."], "structure": {"cell": {"a": 8.083, "b": 8.108, "c": 7.936, "beta": 108.58}, "sites": [["Ba", "4e", 0.3063, 0.1754, 0.4261], ["Ca", "2a", 0, 0, 0], ["Ca", "4e", 0.2512, 0.6719, 0.2486], ["Pd", "4e", 0.002, 0.6219, 0.8775], ["Pd", "4e", 0.4114, 0.5373, 0.6203]], "relaxed_in": "r²SCAN", "starting_structure": "a calculated one from the Alexandria database"}, "values": {"plasma_frequency_eV": 2.05, "rms_fermi_velocity_1e5_m_per_s": 3.38, "resistivity_times_mean_free_path_1e-16_ohm_m2": 42.7, "lowest_plasma_frequency_eV": 1.85, "highest_plasma_frequency_eV": 2.22, "resistivity_times_mean_free_path_along_best_axis_1e-16_ohm_m2": 37.4, "resistivity_times_mean_free_path_along_worst_axis_1e-16_ohm_m2": 52.1}, "ground_state": {"method": "r²SCAN", "program": "dft", "energy_above_hull_meV_per_atom": 0, "magnetic_order": "none"}, "notes_on_the_results": {"notes": ["The plasma frequency is 2.22 eV at 2° from [101], 2.07 along b and 1.85 along [10−1], with a root mean square of 2.05. On their own k-mesh, these sums have 0.39 states per eV and atom at the Fermi level.", "The resistivity times λ is 37.4 × 10⁻¹⁶ Ω m² at 6° from [101], 41.0 along b and 52.1 at 5° from [10−1], with a harmonic mean of 42.7."]}, "run_times": {"this_property": ["r²SCAN single point with band energies, 13 runs (18 atoms, 90 k-points): from 22 s (bands at 52 k-points) to 2.0 min (bands at 446 k-points) on 16 vCPUs, summing to 18 min.", "BoltzTraP2, band interpolation and Boltzmann transport, 5 runs (18 atoms, 6 bands): from 2 s (52 irreducible k-points) to 29 s (2,425 irreducible k-points) on 4 vCPUs (AMD EPYC), summing to 39 s.", "Together these used 4.8 vCPU-hours."]}}